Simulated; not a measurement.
{"formula": "Zr5Pb3P", "space_group": "P6_3/mcm", "property": "Bader charges", "method": {"name": "r²SCAN, with Bader's analysis of the density", "program": "our DFT code", "known_error": "In our tests on over 100 crystals, our DFT code's and VASP's mean charges of an element differed by 0.01 e in the median, and by about 0.3 e at most, in perchlorates, where our DFT code's match a calculation with all the electrons."}, "notes": ["Sites are numbered by element in the order of the structure's list, and are given only where an element's atoms differ by 0.05 e or more.", "A Bader charge is not an oxidation state: in a salt it's usually smaller, and in an alloy it also counts how the atoms share the space.", "Our own script averages the atoms' charges, and gives any maximum of the density on a bond between two like atoms of a non-metal or metalloid to those atoms.", "Electrons between the atoms, as in an electride, count as an atom's unless the density has a maximum there.", "The values leave out spin–orbit coupling."], "values": {"mean_charges_e": {"Zr": 1.24, "Pb": -1.51, "P": -1.68}, "charges_of_unlike_sites_e": {"Zr1": 1.02, "Zr2": 1.39}, "mean_basin_volumes_Å3": {"Zr": 16.8, "Pb": 30.7, "P": 21.1}}, "structure": {"cell": {"a": 8.689, "c": 6.042}, "sites": [["Zr", "4d", "1/3", "2/3", 0], ["Zr", "6g", 0.2459, 0, 0.25], ["Pb", "6g", 0.6005, 0, 0.25], ["P", "2b", 0, 0, 0]], "relaxed_in": "r²SCAN", "starting_structure": "a calculated one from the Open Quantum Materials Database"}, "ground_state": {"method": "r²SCAN", "program": "our DFT code", "energy_above_hull_meV_per_atom": 0, "magnetic_order": "none"}, "run_times": {"this_property": ["Our DFT code, r²SCAN single point with Bader charges (18 atoms, 288 k-points): 18 s on 16 vCPUs (AMD EPYC)."]}}